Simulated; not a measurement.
{"formula": "MgZnO2", "space_group": "Pmc2_1", "property": "Seebeck coefficient against doping and temperature", "of": {"carriers": "electrons"}, "method": {"name": "Boltzmann equation at a constant relaxation time, on HSE06's bands with spin–orbit coupling, as our own script fitted them to its levels and r²SCAN's", "program": "The DFT code and BoltzTraP2 26.3.1"}, "notes": ["BoltzTraP2 interpolated the bands from 181 k-points that symmetry leaves distinct, and misses further points near the edges by about 1 meV.", "Each mass is that of one parabolic band with as many electrons and the same conductivity or Seebeck coefficient.", "The values without an axis are for grains of all orientations side by side.", "While one sign of carrier conducts, the coefficient depends on how the relaxation time changes with energy, and not on its length. The second set of values has scattering in proportion to the density of states, which in doped crystals missed measurements by more, nearly always falling short, and sometimes had the wrong sign.", "The highest power factor is sought among the dopings of 10¹⁷ to 10²¹ per cm³ that give the coefficient the carriers' own sign, and leave the Fermi level within 0.5 eV of the gap.", "Doping only moves the Fermi level in the static crystal's bands, which is crude at 10²¹ per cm³. Phonon drag and polarons are left out, and whether the crystal can be so doped or so heated isn't calculated.", "The remaining notes are on the crystal's structure and ground state.", "The gap in r²SCAN is typically 20 to 30% too narrow, by our tests."], "caution": "Some of these results are doubtful; see the notes after them.", "values": {"net_doping_per_cm3": [1e+18, 1e+19, 1e+20, 1e+21], "seebeck_coefficient_microvolt_per_K": {"300 K": [-347, -163, -45, null], "600 K": [-437, -244, -87, null], "900 K": [-490, -295, -122, null]}, "seebeck_coefficient_with_scattering_by_density_of_states_microvolt_per_K": {"300 K": [-298, -124, -27, null], "600 K": [-388, -198, -56, null], "900 K": [-440, -246, -83, null]}, "seebeck_coefficient_by_axis_microvolt_per_K": {"a": {"300 K": [-347, -163, -45, null], "600 K": [-437, -244, -87, null], "900 K": [-490, -295, -122, null]}, "b": {"300 K": [-347, -164, -45, null], "600 K": [-437, -244, -87, null], "900 K": [-491, -295, -123, null]}, "c": {"300 K": [-347, -163, -45, null], "600 K": [-437, -244, -87, null], "900 K": [-490, -295, -123, null]}}, "conductivity_over_relaxation_time_1e18_per_ohm_m_s": {"300 K": [0.087, 0.86, 8.0, null], "600 K": [0.084, 0.84, 7.9, null], "900 K": [0.082, 0.82, 7.8, null]}, "conductivity_over_relaxation_time_by_axis_1e18_per_ohm_m_s": {"a": {"300 K": [0.089, 0.88, 8.2, null], "600 K": [0.087, 0.86, 8.1, null], "900 K": [0.084, 0.84, 8.0, null]}, "b": {"300 K": [0.084, 0.84, 7.9, null], "600 K": [0.082, 0.82, 7.8, null], "900 K": [0.08, 0.8, 7.6, null]}, "c": {"300 K": [0.086, 0.85, 8.0, null], "600 K": [0.084, 0.83, 7.9, null], "900 K": [0.082, 0.81, 7.7, null]}}, "fermi_level_above_the_conduction_band_bottom_eV": {"300 K": [-0.04, 0.04, 0.23, null], "600 K": [-0.13, 0.0, 0.22, null], "900 K": [-0.25, -0.06, 0.21, null]}, "conductivity_mass_in_electron_masses": {"300 K": [0.33, 0.33, 0.35, null], "600 K": [0.33, 0.34, 0.36, null], "900 K": [0.34, 0.35, 0.36, null]}, "seebeck_mass_in_electron_masses": {"300 K": [0.32, 0.32, 0.33, null], "600 K": [0.32, 0.32, 0.33, null], "900 K": [0.33, 0.33, 0.33, null]}, "highest_power_factor_over_relaxation_time_1e10_W_per_m_K2_s": {"300 K": 2.3, "600 K": 6.5, "900 K": 12}, "doping_at_that_power_factor_per_cm3": {"300 K": 2e+19, "600 K": 5e+19, "900 K": 8e+19}, "seebeck_coefficient_at_that_power_factor_microvolt_per_K": {"300 K": -129, "600 K": -131, "900 K": -135}, "gap_of_these_bands_eV": 3.86}, "structure": {"cell": {"a": 3.265, "b": 5.614, "c": 5.153}, "sites": [["Mg", "2a", 0, 0.1706, 0], ["Zn", "2b", 0.5, 0.3329, 0.5002], ["O", "2a", 0, 0.1638, 0.6163], ["O", "2b", 0.5, 0.3324, 0.1146]], "relaxed_in": "r²SCAN", "starting_structure": "an ordered model of a disordered alloy, made by putting other elements into a structure from the Materials Project or the Crystallography Open Database and relaxing it with the learned potential PET-OMat"}, "ground_state": {"method": "r²SCAN", "program": "dft", "energy_above_hull_meV_per_atom": 51, "magnetic_order": "none"}, "notes_on_the_results": {"notes": ["The bands are r²SCAN's, corrected by a fit to HSE06's own levels at 64 k-points. Near the edges the fit misses a point that is left out of it by about 4 meV, on average.", "The bands have a gap of 3.86 eV, against a gap of 2.66 eV in r²SCAN with spin–orbit coupling.", "Within 0.3 eV of their bottom, the conduction bands have minima at Γ (one valley).", "A null Seebeck coefficient at one doping is where the Fermi level would lie over 0.5 eV beyond the gap, which wasn't calculated."], "on_the_method": {"known_error": "In our only tests with gaps over 1 eV in r²SCAN, on three oxides and TiCoSb, whose gaps reach 2.2 eV, it fell short of all 14 measured coefficients, typically by a third."}}, "run_times": {"this_property": ["r²SCAN+SOC single point with band energies, 3 runs (8 atoms, 90 k-points): from 7 s (bands at 38 k-points) to 12 s (bands at 90 k-points) on 16 vCPUs (AMD EPYC), summing to 30 s.", "r²SCAN+SOC single point with band energies (8 atoms, 90 k-points, bands at 16 k-points): 14 s on 4 vCPUs (AMD EPYC).", "Gaussian-process model of a hybrid's correction to the bands, 3 runs: 1 to 3 s each on 4 vCPUs (AMD EPYC), summing to 7 s.", "HSE06+SOC single point with band energies, 2 runs (8 atoms, 54 k-points, light settings): 55 s (bands at 20 k-points) and 59 s (bands at 28 k-points) on 16 vCPUs (AMD EPYC).", "BoltzTraP2, band interpolation and Boltzmann transport (8 atoms, 16 bands, 181 irreducible k-points): 13 s on 4 vCPUs (AMD EPYC).", "BoltzTraP2, band interpolation and search for valleys (8 atoms, 16 bands, 181 irreducible k-points): 5 s on 4 vCPUs (AMD EPYC).", "Together these used 41 vCPU-minutes."]}}